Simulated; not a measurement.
{"formula": "K2Sc2ZrTe6", "space_group": "C2/m", "property": "electric field gradients and quadrupole couplings", "method": {"name": "r²SCAN+rVV10", "program": "dft", "known_error": "In our tests on 74 crystals, 83 quadrupole couplings of various elements lay typically 10% from the measured ones, and within 25% four times in five, though small ones can be far off."}, "notes": ["The gradients are for atoms at rest. Vzz is the tensor's principal value of largest size. A coupling is the size of eQVzz/h, for the isotope's tabulated quadrupole moment Q (Stone, IAEA, INDC(NDS)-0833, 2021). A site's number counts its element's sites in the structure's order.", "Spin–orbit coupling is left out, which can move the gradients at and beside Te. In our tests it moved some heavy elements' by next to nothing, and Bi's in Bi₂Se₃ by over half.", "The remaining notes are on the crystal's structure and ground state.", "Without spin–orbit coupling, a narrow gap in r²SCAN+rVV10 of a compound of Sb, Te, Hg or Tl can be too wide as well as too narrow.", "With spin–orbit coupling a gap in r²SCAN+rVV10 is usually too narrow, so it needn't be nearer the real one than the gap without."], "values": {"sites": {"K": {"Vzz_1e21_V_per_m2": -1.12, "asymmetry": 0.03, "isotope": "39K", "quadrupole_coupling_size_MHz": 1.63, "highest_NQR_line_MHz": 0.815}, "Sc": {"Vzz_1e21_V_per_m2": -0.76, "asymmetry": 0.14, "Vzz_axis": "at 55° to its shortest bond (to Te)", "isotope": "45Sc", "quadrupole_coupling_size_MHz": 4.06, "highest_NQR_line_MHz": 0.869}, "Zr": {"Vzz_1e21_V_per_m2": -1.45, "asymmetry": 0.44, "isotope": "91Zr", "quadrupole_coupling_size_MHz": 6.15, "highest_NQR_line_MHz": 1.78}, "Te1": {"Vzz_1e21_V_per_m2": -2.98, "asymmetry": 0.71}, "Te2": {"Vzz_1e21_V_per_m2": -2.3, "asymmetry": 0.43}}}, "structure": {"cell": {"a": 7.228, "b": 12.514, "c": 8.622, "beta": 106.34}, "sites": [["K", "4g", 0, 0.1664, 0], ["Sc", "4h", 0, 0.3318, 0.5], ["Zr", "2c", 0, 0, 0.5], ["Te", "4i", 0.2677, 0, 0.2996], ["Te", "8j", 0.2357, 0.1642, 0.702]], "relaxed_in": "r²SCAN+rVV10", "starting_structure": "a calculated one from the Alexandria database"}, "ground_state": {"method": "r²SCAN+rVV10", "program": "dft", "energy_above_hull_meV_per_atom": 10, "magnetic_order": "none"}, "run_times": {"this_property": ["r²SCAN+rVV10 single point with electric field gradients (11 atoms, 100 k-points): 13 s on 16 vCPUs (AMD EPYC)."]}}